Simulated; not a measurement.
{"formula": "Sc12AgAl3", "space_group": "P4/mmm", "property": "relaxed structure and formation energy", "method": {"name": "r²SCAN", "program": "dft", "known_error": "On alloys and other crystals with few anions or none in our tests, it missed measured formation enthalpies by 0.05 eV per atom and volumes by 1.5% on average. Its competing phases and elements may have used any of our builds. Put on one zero, their energies agreed within 0.13 meV per atom in nine of ten, but about one magnetic run in fifty ended in another state."}, "notes": ["A learned potential took the relaxation's first steps, and DFT finished it. No distortion of lower symmetry was looked for, except any that an order of spins or orbitals brings, so the crystal may be unstable against one.", "The hull is built from a list of measured and predicted phases of these elements, in the same method. Most of those were relaxed by a learned potential and then loosely by DFT, which in a few left the potential's cell as it was.", "In our tests the cohesive energies of 22 transition metals missed by 0.4 eV per atom on average, and a compound carries its elements' errors in proportion.", "The states at the Fermi level are averaged over about 0.1 eV.", "A label such as Sc1 counts that element's sites, in the structure's order.", "The formation energy is relative to hcp Sc (ferromagnetic in r²SCAN, unlike the real metal; the moments lower that metal by about 40 meV per Sc atom), fcc Ag and fcc Al.", "Our list of phases has no other structure of this formula, so none was compared.", "r²SCAN can give a metal moments that are too large, or that the real one lacks, and can choose the wrong order."], "structure": {"cell": {"a": 4.429, "c": 17.876}, "sites": [["Sc", "1a", 0, 0, 0], ["Sc", "1b", 0, 0, 0.5], ["Sc", "2g", 0, 0, 0.2501], ["Sc", "4i", 0, 0.5, 0.1272], ["Sc", "4i", 0, 0.5, 0.3757], ["Ag", "1c", 0.5, 0.5, 0], ["Al", "1d", 0.5, 0.5, 0.5], ["Al", "2h", 0.5, 0.5, 0.2503]], "relaxed_in": "r²SCAN", "before_relaxation": {"source": "a calculated one from the Alexandria database", "space_group": "P4/mmm", "cell": {"a": 4.425, "c": 17.737}, "sites": [["Sc", "1a", 0, 0, 0], ["Sc", "1b", 0, 0, 0.5], ["Sc", "2g", 0, 0, 0.2504], ["Sc", "4i", 0, 0.5, 0.1268], ["Sc", "4i", 0, 0.5, 0.3757], ["Ag", "1c", 0.5, 0.5, 0], ["Al", "1d", 0.5, 0.5, 0.5], ["Al", "2h", 0.5, 0.5, 0.2501]]}}, "values": {"formation_energy_eV_per_atom": -0.202, "energy_above_hull_meV_per_atom": 56, "cohesive_energy_eV_per_atom": 4.08, "band_gap_eV": 0.0, "states_at_fermi_level_per_eV_per_atom": 0.91, "unenhanced_sommerfeld_coefficient_mJ_per_K2_per_mol_of_atoms": 2.14, "density_g_per_cm3": 3.45, "volume_Å3_per_atom": 21.92, "magnetic_order": "ferromagnetic", "kind_of_order_is_decided_in_this_method": true, "net_moment_μB_per_formula_unit": 6.71, "dimensions_of_bonding": 3, "is_polar": false, "nearest_neighbours_Å": {"Sc–Al": 3.12, "Sc–Sc": 3.12, "Sc–Ag": 3.13}, "neighbours": {"Sc1": "4 Ag at 3.13 Å and 8 Sc at 3.17 Å [cuboctahedron]", "Sc2, Sc3 and Sc5": "4 Al at 3.13 to 3.15 Å and 8 Sc at 3.12 to 3.15 Å [cuboctahedron]", "Sc4": "8 Sc (2 at 3.12, 4 at 3.13 and 2 at 3.17 Å), 2 Al at 3.12 Å and 2 Ag at 3.17 Å [cuboctahedron]", "Ag": "12 Sc (4 at 3.13 and 8 at 3.17 Å) [cuboctahedron]", "Al1 and Al2": "12 Sc at 3.12 to 3.15 Å [cuboctahedron]"}, "lowest_mixture_of_other_formulas": [{"formula": "Sc3Al", "space_group": "P6_3/mmc", "share_of_atoms": 0.75, "formation_energy_eV_per_atom": -0.295, "structure_is_from": "the Materials Project"}, {"formula": "Sc2Ag", "space_group": "Fd-3m", "share_of_atoms": 0.188, "formation_energy_eV_per_atom": -0.195, "structure_is_from": "Alexandria"}, {"formula": "Sc", "share_of_atoms": 0.062}], "energy_above_that_mixture_meV_per_atom": 56}, "run_times": {"relaxation_and_ground_state": ["The learned potential PET-MAD, first guess at the structure, which DFT may not use (16 atoms): 9 s on 4 vCPUs (Intel Xeon).", "r²SCAN single point, 2 runs (16 atoms): 15 s (243 k-points, light settings) and 29 s (32 k-points, spin-polarised) on 4 vCPUs (AMD EPYC).", "r²SCAN single point, 20 runs (spin-polarised): from 9 s (16 atoms, 243 k-points, light settings) to 4.2 min (32 atoms, 100 k-points, light settings) on 16 vCPUs (AMD EPYC), summing to 12 min.", "r²SCAN relaxation, 2 runs (16 atoms, 144 k-points, spin-polarised, 5 steps): 27 to 40 s each on 16 vCPUs (AMD EPYC).", "r²SCAN single point, 12 runs (spin-polarised, light settings): from 2.4 min (16 atoms, 243 k-points) to 19 min (32 atoms, 100 k-points) on 16 vCPUs (AMD EPYC), summing to 2.1 h.", "r²SCAN single point, 3 runs (32 atoms, 100 k-points, spin-polarised, light settings): 9.4 to 14 min each on 32 vCPUs (AMD EPYC), summing to 35 min.", "r²SCAN single point, with its SCF unconverged (32 atoms, 100 k-points, spin-polarised, light settings): 12 min on 16 vCPUs (AMD EPYC).", "r²SCAN single point with band energies (16 atoms, 676 k-points, bands at 77 k-points, spin-polarised): 56 s on 16 vCPUs (AMD EPYC).", "Together these used 59 vCPU-hours."]}}